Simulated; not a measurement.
{"series": "The resistivity of Au in place of an atom in conductors for wiring", "what_changes": "the conductor, and the site in a compound", "about": "These values are gathered from the members' own records, and the series may have further members that aren't given here. A pair of members is compared in the methods that have both. The methods disagree on it if two put it in opposite orders, each by more than any stated margin, and it's otherwise too close to tell if one is within that margin. Signs are counted likewise. A percentage is null where the mean size is within the margin. Agreement between methods doesn't show that they're right.", "quantities": [{"quantity": "the added resistivity in the dilute limit, in µΩ·cm per at.%, as a mean over directions", "methods_and_checks": ["The cold residual resistivity of a lone relaxed defect, by plane-wave PAW DFT, with no spin–orbit coupling. This method passed its lab check on elemental metals. The main method differed from the measured residual resistivities of 67 solutes and vacancies, in 12 elemental metals, by 30% on average, where our limit for passing is 35%. The 6 vacancies were off by a factor of 1.6 on average (5 too high), and the 12 solutes in cobalt by a factor of 1.6 on average (11 too low). The worst was a magnetic solute, too low by a factor of 4.9 in r²SCAN, but within a quarter in three other functionals. The main method differed from 6 less certain values, among them Ru's only two, by a factor of 2.3 on average. We found no measurement for Rh, Ir or a compound."], "members": [{"member": "Cu: Au on the Cu site", "note": "Spin–orbit coupling, which these values lack, raises the small cell's by 34%.", "r²SCAN": 0.335, "PBEsol": 0.34, "RPBE": 0.305, "LAK": 0.334}, {"member": "Ir: Au on the Ir site", "note": "Its r²SCAN energy of formation is about 0.3 eV higher than in the small cell, and so may not have converged. Spin–orbit coupling, which these values lack, raises the small cell's by 16%.", "r²SCAN": 2.46, "PBEsol": 2.36, "RPBE": 2.47, "LAK": 2.68}, {"member": "Mo: Au on the Mo site", "r²SCAN": 7.06, "PBEsol": 6.89, "RPBE": 7.04, "LAK": 7.4}, {"member": "Rh: Au on the Rh site", "r²SCAN": 1.42, "PBEsol": 1.38, "RPBE": 1.47, "LAK": 1.5}, {"member": "Ta: Au on the Ta site", "r²SCAN": 3.9, "PBEsol": 3.66, "RPBE": 3.92, "LAK": 4.61}, {"member": "Al: Au on the Al site", "r²SCAN": 1.84, "PBEsol": 1.62, "RPBE": 1.5, "LAK": 1.87}, {"member": "Co: Au on the Co site"}, {"member": "Nb: Au on the Nb site", "r²SCAN": 3.26, "PBEsol": 3.18, "RPBE": 3.28, "LAK": 3.48}, {"member": "W: Au on the W site", "r²SCAN": 10.1, "PBEsol": 9.04, "RPBE": 9.77, "LAK": 15.8}]}]}